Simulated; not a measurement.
{"formula": "AgGeO3", "space_group": "Pmma", "property": "Bader charges", "method": {"name": "r²SCAN+rVV10, with Bader's analysis of the density", "program": "our DFT code", "known_error": "In our tests on over 100 crystals, our DFT code's and VASP's mean charges of an element differed by 0.01 e in the median, and by about 0.3 e at most, in perchlorates, where our DFT code's match a calculation with all the electrons."}, "notes": ["Sites are numbered by element in the order of the structure's list, and are given only where an element's atoms differ by 0.05 e or more.", "A Bader charge is not an oxidation state: in a salt it's usually smaller, and in an alloy it also counts how the atoms share the space.", "Our own script averages the atoms' charges, and gives any maximum of the density on a bond between two like atoms of a non-metal or metalloid to those atoms.", "The remaining notes are on the crystal's structure and ground state.", "Without a U, the gap in r²SCAN+rVV10 of a compound with moments on an open d shell can be several times too narrow.", "r²SCAN+rVV10 can choose the wrong magnetic order, or give one to a crystal that really has none."], "caution": "The crystal's structure or ground state is in some doubt; see the notes after the results.", "structure": {"cell": {"a": 10.714, "b": 3.172, "c": 3.759}, "sites": [["Ag", "2a", 0, 0, 0], ["Ge", "2f", 0.25, 0.5, 0.4265], ["O", "2e", 0.25, 0, 0.6547], ["O", "4j", 0.1094, 0.5, 0.19]], "relaxed_in": "r²SCAN+rVV10", "starting_structure": "a calculated one from the Alexandria database"}, "values": {"mean_charges_e": {"Ag": 1.07, "Ge": 2.45, "O": -1.17}, "charges_of_unlike_sites_e": {"O1": -1.26, "O2": -1.13}, "mean_basin_volumes_Å3": {"Ag": 16.3, "Ge": 8.0, "O": 13.2}}, "ground_state": {"method": "r²SCAN+rVV10", "program": "our DFT code", "energy_above_hull_meV_per_atom": 145, "magnetic_order": "antiferromagnetic"}, "notes_on_the_results": {"notes": ["The remaining notes are on the crystal's structure and ground state.", "The crystal's relaxation moved far from the starting structure.", "Started from a learned potential's guess instead, DFT relaxes the crystal into another form, with space group Pmma and 12.67 Å³ per atom, which is 10 meV per atom lower.", "Another structure of this formula, one from the Materials Project in space group Pmma too but with its atoms arranged differently, lies 40 meV per atom below the crystal."]}, "run_times": {"this_property": ["Our DFT code, r²SCAN+rVV10 single point with Bader charges (20 atoms, 150 k-points, spin-polarised): 22 s on 16 vCPUs (AMD EPYC)."]}}